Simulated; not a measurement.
{"formula": "Ca8Au2N3", "space_group": "C2/m", "property": "electric field gradients and quadrupole couplings", "method": {"name": "r²SCAN", "program": "dft", "known_error": "These runs use's own PAW data, which differ from the ground state's."}, "notes": ["The gradients are for atoms at rest. Vzz is the tensor's principal value of largest size. A coupling is the size of eQVzz/h, for the isotope's tabulated quadrupole moment Q (Stone, IAEA, INDC(NDS)-0833, 2021). A site's number counts its element's sites in the structure's order.", "Spin–orbit coupling is left out, which can move the gradients at and beside Au. In our tests it moved some heavy elements' by next to nothing, and Bi's in Bi₂Se₃ by over half."], "structure": {"cell": {"a": 14.11, "b": 7.36, "c": 6.375, "beta": 108.86}, "sites": [["Ca", "4i", 0.0964, 0, 0.3976], ["Ca", "4i", 0.3952, 0, 0.542], ["Ca", "8j", 0.0979, 0.226, 0.8895], ["Au", "4i", 0.2672, 0, 0.8309], ["N", "2a", 0, 0, 0], ["N", "4h", 0, 0.2527, 0.5]], "relaxed_in": "r²SCAN", "starting_structure": "a calculated one from the Alexandria database"}, "values": {"sites": {"Ca1": {"Vzz_1e21_V_per_m2": -2.17, "asymmetry": 0.6, "isotope": "43Ca", "quadrupole_coupling_size_MHz": 2.14, "highest_NQR_line_MHz": 0.44}, "Ca2": {"Vzz_1e21_V_per_m2": 5.22, "asymmetry": 0.05, "isotope": "43Ca", "quadrupole_coupling_size_MHz": 5.15, "highest_NQR_line_MHz": 1.1}, "Ca3": {"Vzz_1e21_V_per_m2": 3.87, "asymmetry": 0.12, "isotope": "43Ca", "quadrupole_coupling_size_MHz": 3.82, "highest_NQR_line_MHz": 0.817}, "Au": {"Vzz_1e21_V_per_m2": 5.0, "asymmetry": 0.17, "Vzz_axis": "at 52° to its shortest bond (to Ca)", "isotope": "197Au", "quadrupole_coupling_size_MHz": 66.2, "highest_NQR_line_MHz": 33.3}, "N1": {"Vzz_1e21_V_per_m2": 0.73, "asymmetry": 0.39, "isotope": "14N", "quadrupole_coupling_size_MHz": 0.362, "highest_NQR_line_MHz": 0.306}, "N2": {"Vzz_1e21_V_per_m2": 0.45, "asymmetry": 0.25, "isotope": "14N", "quadrupole_coupling_size_MHz": 0.221, "highest_NQR_line_MHz": 0.18}}}, "ground_state": {"method": "r²SCAN", "program": "dft", "energy_above_hull_meV_per_atom": 61, "magnetic_order": "none"}, "notes_on_the_results": {"notes": ["By Löwdin's projections in the DFT code, Au's d orbitals hold 9.72 electrons, and dxy + dx²−y² − (dxz + dyz)/2 − dz² is +0.03, with z along the axis of Vzz. These counts move charge from anions to cations, so they compare only between sites with like neighbours, and to about 0.03 electron. A positive imbalance makes Vzz more positive, but uneven p orbitals, which aren't counted, often outweigh it.", "The gradient at Au is less sure than the known error says. Those of linear gold(I) were 11 to 38% too small, and those of square-planar gold(III) up to 1.9 mm/s off, most of all where the measured one is near zero.", "At Ca1, Ca2, Ca3, N1 and N2, a coarser mesh of k-points may change the gradient by up to a quarter, or by 0.04 × 10²¹ V/m² where it is small."]}, "run_times": {"this_property": ["r²SCAN single point with electric field gradients (13 atoms, 640 k-points): 2.2 min on 4 vCPUs (Intel Xeon).", "r²SCAN single point with electric field gradients on a coarser k-mesh as a check (13 atoms, 320 k-points): 78 s on 4 vCPUs (Intel Xeon).", "r²SCAN single point (13 atoms, 320 k-points): 25 s on 16 vCPUs (AMD EPYC).", "Together these used 21 vCPU-minutes."]}}